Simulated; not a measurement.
{"formula": "Ag2NbO2(PO4)", "space_group": "C2/m", "property": "Bader charges", "method": {"name": "r²SCAN, with Bader's analysis of the density", "program": "our DFT code", "known_error": "In our tests on over 100 crystals, our DFT code's and VASP's mean charges of an element differed by 0.01 e in the median, and by about 0.3 e at most, in perchlorates, where our DFT code's match a calculation with all the electrons."}, "notes": ["Sites are numbered by element in the order of the structure's list, and are given only where an element's atoms differ by 0.05 e or more.", "A Bader charge is not an oxidation state: in a salt it's usually smaller, and in an alloy it also counts how the atoms share the space.", "Our own script averages the atoms' charges, and gives any maximum of the density on a bond between two like atoms of a non-metal or metalloid to those atoms.", "The remaining notes are on the crystal's structure and ground state.", "r²SCAN puts Cu's and Ag's filled d levels too high, so such a compound's gap is typically 0.8 to 1.5 eV too narrow, and can close."], "structure": {"cell": {"a": 12.91, "b": 6.504, "c": 6.356, "beta": 87.28}, "sites": [["Ag", "8j", 0.1365, 0.2451, 0.1145], ["Nb", "4i", 0.387, 0, 0.408], ["P", "4i", 0.1512, 0, 0.6567], ["O", "4i", 0.0993, 0, 0.8761], ["O", "4i", 0.2709, 0, 0.6669], ["O", "4i", 0.3067, 0, 0.1871], ["O", "4i", 0.4782, 0, 0.705], ["O", "8j", 0.119, 0.1912, 0.5318]], "relaxed_in": "r²SCAN", "starting_structure": "a calculated one from the Open Quantum Materials Database"}, "values": {"mean_charges_e": {"Ag": 0.73, "Nb": 2.82, "P": 3.88, "O": -1.36}, "charges_of_unlike_sites_e": {"O1": -1.47, "O2": -1.5, "O3": -1.07, "O4": -1.16, "O5": -1.49}, "mean_basin_volumes_Å3": {"Ag": 19.2, "Nb": 9.4, "P": 2.8, "O": 13.8}}, "ground_state": {"method": "r²SCAN", "program": "our DFT code", "energy_above_hull_meV_per_atom": 26, "magnetic_order": "none"}, "run_times": {"this_property": ["Our DFT code, r²SCAN single point with Bader charges (20 atoms, 144 k-points): 13 s on 16 vCPUs (AMD EPYC)."]}}